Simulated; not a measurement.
{"formula": "PtAsO4", "space_group": "I4_1md", "property": "optical response and colour of a metal", "method": {"name": "r²SCAN", "program": "dft", "known_error": "In our tests on 21 metals, its reflectance near 633 nm missed the measured one by 4 percentage points in the median, but by 19 to 28 in copper, TiN and AuAl₂, and in an earlier test by 38 in VN."}, "notes": ["The spectrum is that of independent particles, without local fields or spin–orbit coupling. The free electrons' damping isn't calculated, but taken as 0.1 eV. The transitions between bands are smeared by 0.1 eV, and their lifetimes, which would smooth peaks and dips, are left out.", "A reflectance is a flat surface's at normal incidence, and the colour is that of its mirror reflection in daylight. They and ε are means over polarisations. The film is free-standing and has that mean ε, and the sunlight is AM1.5G. The sphere is far smaller than the wavelength, and a value for a range is a mean over photon energy. The dip is the lowest clear local minimum from 390 to 750 nm, and its place is only rough.", "The lowest plasmon is taken as the first energy at which ε₁ rises through zero with an ε₂ under 2, or under 5 if that zero is sharp."], "values": {"unscreened_plasma_energy_of_free_electrons_eV": 2.95, "least_unscreened_plasma_energy_over_polarisations_eV": 1.09, "polarisation_of_plasmon_and_onset": "across c", "lowest_plasmon_eV": null, "interband_onset_eV": null, "reflectance_percent": {"450 nm": 19, "550 nm": 36, "633 nm": 33, "650 nm": 32}, "permittivity_at_633_nm": {"ε1": 4.7, "ε2": 7.1}, "dip_in_reflectance": {"wavelength_nm": 400, "reflectance_percent": 16}, "interband_ε2": {"0.5 eV": 27, "0.75 eV": 16, "1 eV": 12, "1.25 eV": 10, "1.5 eV": 5.6, "2 eV": 7.8, "3 eV": 3.1, "5 eV": 5.1}, "colour_CIELAB": {"L*": 65, "a*": -2, "b*": 23, "C*": 23}, "sunlight_absorbed_by_an_opaque_piece_percent": 61, "daylight_through_a_10_nm_film_percent": 56, "width_of_hyperbolic_range_eV": 0.03, "absorption_of_a_small_sphere_in_water_um2_per_um3": {"400 to 700 nm": 22, "700 to 1350 nm": 13}, "mean_interband_ε2_from_800_to_2500_nm": 13}, "structure": {"cell": {"a": 6.544, "c": 6.058}, "sites": [["Pt", "4a", 0, 0, 0], ["As", "4a", 0, 0, 0.4965], ["O", "8b", 0, 0.189, 0.2624], ["O", "8b", 0, 0.1935, 0.7372]], "relaxed_in": "r²SCAN", "starting_structure": "a calculated one from the Alexandria database"}, "ground_state": {"method": "r²SCAN", "program": "dft", "energy_above_hull_meV_per_atom": 152, "magnetic_order": "none"}, "notes_on_the_results": {"notes": ["The free electrons' plasma energy is 2.95 eV (3.5 across c and 1.1 along c). The plasmon is given for light polarised across c, where the crystal conducts best. That polarisation's ε₁ first rises through zero at 1.80 eV, but with an ε₂ of 5.9 that is too damped to count as a plasmon. That polarisation has no plasmon up to 24 eV.", "Up to 8 eV, the mean ε₂ of the transitions between bands has local peaks of 27 at 0.6 eV, 8.6 at 2.1 eV, 5.3 at 3.7 eV and 8.7 at 5.5 eV. For light polarised across c, the ε₂ of the transitions between bands is already over 1 at 0.3 eV, the lowest energy that is looked at, so no onset is given.", "At 633 nm, depending on the polarisation, it reflects 32% across c and 36% along c, a contrast of 4 points.", "Between 0.5 and 5 eV, a small sphere of it in water absorbs with its most prominent peak at 2.28 eV, where its cross-section for each volume is 34 μm² per μm³ and ε is −1.2 + 4.2i for the polarisation that absorbs most. The sphere's plasmon needs ε₁ near −3.5 and a small ε₂.", "From 0.3 eV, the lowest energy that is looked at, to 1.79 eV, ε₁ is negative for one polarisation and positive for another, and that is the widest of several such stretches. But to count as hyperbolic it has to be larger in size than ε₂ in both, and no such range is 0.05 eV wide. Within that stretch it comes nearest at 0.38 eV, where ε is −47 + 45i across c and 15 + 15i along c."]}, "run_times": {"this_property": ["r²SCAN single point with independent-particle optics (12 atoms, 8×8×8 k-mesh, 112 bands, k·p interpolation between the k-points): 70 s on 4 vCPUs (AMD EPYC)."]}}